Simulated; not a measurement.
{"formula": "WOF4", "space_group": "I4", "property": "point defect", "of": {"defect": "O vacancy"}, "method": {"name": "HSE06 supercell at one k-point, with the atoms held where r²SCAN+rVV10 left them after a search in PBEsol, and corrected for its size", "program": "VASP 6.6.1, with our DFT code for the band gap and the permittivities, and pydefect 0.10.1 for the correction", "known_error": "Seven anion vacancies' levels were 0.5 eV from measured ones on average."}, "notes": ["Charges from +2 to −2 were calculated, in a supercell of 60 atoms whose images lie 9.8 Å apart. There, at one mean-value k-point, away from Γ, VASP relaxed eight defect structures with PBEsol, and then, with r²SCAN+rVV10, the best at each charge that the defect held. A relaxation stops, often at its first step in the second functional, once it is predicted to gain under 4 meV more in the first or 8 meV in the second, and that gain is counted. One that runs out of steps may have up to 50 meV left. The size correction (after Kumagai and Oba) uses a static permittivity of 4.0 to 5.6 by axis.", "In such a compound of W, HSE06's gap may be too wide as well as too narrow, and the levels' depths err with it.", "The remaining notes are on the crystal's structure and ground state.", "In a wide-gap oxide of Ti, V, Nb, Ta, Mo or W, the gap in r²SCAN+rVV10 is typically 0 to 15% below the measured edge of absorption, by our tests.", "With spin–orbit coupling a gap in r²SCAN+rVV10 is usually too narrow, so it needn't be nearer the real one than the gap without."], "caution": "Some of these results are doubtful; see the notes after them.", "structure": {"cell": {"a": 6.317, "c": 3.955}, "sites": [["W", "2a", 0, 0, 0], ["O", "2a", 0, 0, 0.4346], ["F", "8c", 0.0857, 0.2746, 0.9186]], "relaxed_in": "r²SCAN+rVV10", "starting_structure": "a calculated one from the Materials Project"}, "values": {"host_band_gap_eV": 6.28, "stable_charges": [2, 1, 0], "further_charges_may_be_stable": true, "transition_levels": [{"charges": "+2/+1", "above_valence_band_eV": 3.65, "below_conduction_band_eV": 2.63}, {"charges": "+1/0", "above_valence_band_eV": null, "below_conduction_band_eV": null}]}, "ground_state": {"method": "r²SCAN+rVV10", "program": "our DFT code", "energy_above_hull_meV_per_atom": 0, "magnetic_order": "none"}, "notes_on_the_results": {"notes": ["VASP then ran HSE06 on three of the defect's structures and on the perfect cell, with the atoms held. Those are the states that were stable in r²SCAN or might become so, and the hybrid hasn't tested any other charge. The valence-band top is the perfect cell's highest level, moved by r²SCAN's step from its k-point to the true top, and the gap of 6.3 eV is HSE06's by our DFT code. These values leave out spin–orbit coupling, which narrows the ground state's gap by 0.13 eV.", "A carrier that is widely spread in r²SCAN isn't shown to be localised in the hybrid. In so small a cell its exchange with itself and the size correction then make its level too deep, so that isn't settled.", "As the Fermi level rises through the gap, the defect's charge goes from +2 to +1, then 0. (+2/+1) lies 3.65 eV above the valence-band top and 2.63 eV below the conduction-band bottom. (+1/0) isn't settled, and came out 5.96 eV above the valence-band top and 0.32 eV below the conduction-band bottom. No negative state was found to be stable in the gap.", "Counting from the valence-band top, the study from r²SCAN+rVV10's energies, in the same gap, has (+2/+1) at 3.17 eV; (+1/0) not settled. That study's energy at a charge of +1 isn't plain r²SCAN's, whose self-interaction tends to spread a carrier. The trapped electron's energy is taken from its orbital, as calculated in the same structure without that carrier.", "At a charge of +2, its nearest W (at first 1.72 Å away) moves about 0.8 Å outwards. At a charge of +1, with one unpaired electron and 57% of the atoms' spin on one W, its nearest W (at first 1.72 Å away) moves about 0.7 Å outwards. At a charge of 0, its nearest W (at first 1.72 Å away) moves about 0.5 Å inwards.", "At a charge of +1, HSE06 leaves a force of 1.2 eV/Å, net of any in the perfect cell, on an atom, so that state might gain up to some tenths of an eV by relaxing. With self-interaction taken out, the study in r²SCAN traps an electron 3.11 eV from the conduction-band bottom, at a charge of +1. Methods can differ by half an eV or more on such a carrier, even on one structure.", "The study in r²SCAN has these doubts, which the hybrid hasn't tested. With the Fermi level at the conduction-band bottom, F on O's site and a distant vacancy of F together cost 1.3 eV less, so there this vacancy may turn into such a pair."]}, "run_times": {"this_property": ["Our DFT code, r²SCAN single point, 2 runs (6 atoms): 5 s (108 k-points) and 9 s (500 k-points) on 4 vCPUs (AMD EPYC).", "Our DFT code, r²SCAN single point with band energies, 3 runs (6 atoms, 108 k-points): from 6 s (bands at 59 k-points) to 10 s (bands at 113 k-points) on 4 vCPUs (AMD EPYC), summing to 22 s.", "Our DFT code, HSE06 single point with band energies (6 atoms, 81 k-points, bands at 5 k-points): 18 s on 16 vCPUs (AMD EPYC).", "Our DFT code, r²SCAN single point with band energies (6 atoms, 360 k-points, bands at 4 k-points): 7 s on 4 vCPUs (AMD EPYC).", "Our DFT code, r²SCAN DFPT Γ-point phonons, permittivity and Born charges with their ground state (6 atoms, 108 k-points, further k-points of its own for the field's response): 46 s on 4 vCPUs (Intel Xeon Platinum 8223CL).", "pydefect, finite-size charge corrections, 16 runs: 2 to 4 s each on 4 vCPUs, summing to 43 s.", "Its runs, timed or not, include those on the perfect crystal, and the semilocal search for the defect's structures."]}}